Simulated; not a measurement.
{"property": "binding energies and charge levels of a defect pair", "host": "germanium", "formula": "Ge", "space_group": "Fd-3m", "defect": "Al on a site of Ge next to C on a site of Ge", "symbol": "Al_Ge–C_Ge", "method": "The defects' values and the gaps are calculated by DFT, and not measured. The main ones are the hybrid HSE06's, with r²SCAN's beside them where those were obtained. The program is the DFT code, a plane-wave PAW code, at 420 eV, with one mean-value k-point in each supercell. In every functional the cell is held at r²SCAN's lattice, and the host's sites and the distances between them are r²SCAN's. At each charge r²SCAN relaxed many starts in the small cell (sites, bonds made or broken, spins and random moves), and the best of those in the main cell. HSE06 then relaxed the best few at the charges that might be stable, with further starts where a carrier might settle on one atom. In the main cell the lowest states' energies add r²SCAN's change from that k-point to a 2×2×2 mesh. Charged cells have Kumagai and Oba's correction (Phys. Rev. B 89, 195205), by our own code, with the static permittivity. Band edges are the perfect crystal's in the same functional, a hybrid's from a coarse mesh plus r²SCAN's change to a fine one, and they aren't shifted to the measured gap. As a check of the size, r²SCAN's lowest structures were relaxed again in the large cell. There is no spin–orbit coupling, dispersion term or vibrational energy. Each run's spin is collinear and fixed. Open shells with no net spin were tried only on dangling bonds in a covalent crystal, or where some moments had turned over by themselves. Holes on separate anions were mostly tried only with parallel spins, so their net spin is undecided.", "known_error": "Against 60 measured levels of pairs, most of them in Si and none a deep one in an oxide, this method's HSE06 missed by 0.09 eV on average and by at most 0.42, so close levels or spins may be in the wrong order, and 14 of the 60 came out metastable or at or beyond a band's edge. Against 18 measured binding energies HSE06 missed by 0.21 eV on average and by at most 0.74, nearly always binding too strongly. Other functionals' values weren't checked against measurements. Levels in wide-gap oxides and nitrides are probably less sure, since they move with the share of exact exchange. The large cell moved about 95% of r²SCAN's levels and bindings by 0.09 eV or less, though it tends to move a layered host's further. Searching 61 defects again, with three times the random moves, found a lower state in HSE06 for 5 of them, by 0.2 to 0.5 eV, and at 7 of 183 stable charges.", "definitions": "The two parts are nearest neighbours of their kinds of site, and an interstitial lies beside its partner or on an atom beside it. A binding energy is the separate parts' energy less the pair's, so it's positive where they attract. At a fixed charge the parts share it in the cheapest way that their counted states allow, which may leave a hole (h⁺) or an electron (e⁻) to the crystal. At a given Fermi level each has its own stable charge, and electrons come and go at that level. A neutral defect is the lowest of its neutral state and its charged ones with their carriers given to the crystal, at the band's edge or self-trapped. Each charge has the lowest sites, shape and spin that were found for it, so a level may join states on unlike sites. Levels are thermodynamic. Stable charges, structures and unlabelled values are HSE06's. A level at or just beyond an edge is of a localised state, and may lie inside the real gap, above all where HSE06's is too narrow. Another functional's values are for the same charges, from its own valence band, and may lie outside its own gap. They're left out where no such state was obtained in it, or its lowest isn't counted. A state isn't counted if a carrier has over 30% of its weight spread on the far half of the atoms, so shallow, hydrogen-like levels are missing, and such a donor or acceptor shows as charged across the gap. Nor is one in which the host breaks down at an extreme charge, by joining its anions with more holes than the parts bring or by further atoms leaving their sites, though most that have a milder charge's shape do count, as do most pairs with v_O at +2. Such states weren't searched in full. A state's energy is its cell's less the perfect cell's, with its electrons exchanged at the valence band's top and no reservoir for its atoms. Its nearest atoms are in Å from its middle. An atom's moment is the spin in its share of the cell, which can be a neighbour's dangling bond's. A small v is a vacancy.", "notes_with_values_in_HSE06_unless_they_name_another_method": [], "band_gap_eV": {"HSE06": 0.75, "r2SCAN": 0.35}, "binding_energies": {"at_fixed_charge": [{"reaction": "Al_Ge(-1) + C_Ge(0) → Al_Ge–C_Ge(-1)", "binding_eV": {"HSE06": 0.64, "r2SCAN": 0.64, "r2SCAN_in_the_large_cell": 0.64}}], "by_fermi_level_in_HSE06": [{"fermi_level": "the valence band's top", "reaction": "Al_Ge(-1) + C_Ge(0) → Al_Ge–C_Ge(-1)", "binding_eV": {"HSE06": 0.64}}, {"fermi_level": "mid-gap", "reaction": "Al_Ge(-1) + C_Ge(0) → Al_Ge–C_Ge(-1)", "binding_eV": {"HSE06": 0.64}}, {"fermi_level": "the conduction band's bottom", "reaction": "Al_Ge(-1) + C_Ge(0) → Al_Ge–C_Ge(-1)", "binding_eV": {"HSE06": 0.64}}], "between_neutral_defects_in_HSE06": {"binding_eV": {"HSE06": 0.64}, "with_their_carriers_in_the_crystal": ["Al_Ge–C_Ge(-1)", "Al_Ge(-1)"]}, "further_apart_in_r2SCAN": {"charge": -1, "about": "Some pairings beyond nearest neighbours, on the nearest pair's kinds of site, each relaxed once at its spin, with no search. A negative energy means that it's bound more strongly.", "pairings": [{"sites_apart_Å": 4.01, "energy_above_the_nearest_pair_eV": {"r2SCAN": 0.6}}, {"sites_apart_Å": 4.71, "energy_above_the_nearest_pair_eV": {"r2SCAN": 0.68}}, {"sites_apart_Å": 5.68, "energy_above_the_nearest_pair_eV": {"r2SCAN": 0.65}}]}}, "stable_charges_in_HSE06": [-1], "charge_transition_levels": [], "parts_alone": {"Al_Ge": {"stable_charges_in_HSE06": [-1], "charge_transition_levels": []}, "C_Ge": {"stable_charges_in_HSE06": [0], "charge_transition_levels": []}}, "states": [{"method": "HSE06, with r²SCAN's change to the finer mesh in its energy", "charge": -1, "stable_for_fermi_levels_eV": [0.0, 0.75], "net_spin_μB": 0, "structure": "One Al lies 0.46 Å from a 4-fold site of Ge, with 1 C at 2.07 Å and 3 Ge at 2.52 Å. One C lies on a 4-fold site of Ge, with 1 Al at 2.07 Å and 3 Ge at 2.07 to 2.08 Å. Those two atoms are 2.07 Å apart.", "energy_eV": {"HSE06": 7805.184}, "of_which_Kumagai_Oba_correction_eV": 0.122, "nearest_atoms": ["Al 0.59 0.59 0.60", "C -0.59 -0.59 -0.60", "Ge 0.63 -1.78 -1.78", "Ge -1.78 0.63 -1.78", "Ge -1.78 -1.78 0.63", "Ge -0.54 2.19 2.18", "Ge 2.19 -0.54 2.18", "Ge 2.19 2.19 -0.53"]}], "search": {"charges_tried": [-3, -2, -1, 0, 1], "r2SCAN_relaxations_in_the_small_cell": 185, "r2SCAN_relaxations_in_the_main_cell": 5, "HSE06_relaxations": 1}, "host_crystal": {"lattice": "relaxed in r²SCAN", "primitive_cell_Å": ["0.0000 2.8377 -2.8377", "-2.8373 -2.8377 0.0000", "0.0000 2.8377 2.8377"], "atoms_Å": ["Ge -2.1280 0.7094 -2.1283", "Ge -0.7093 2.1283 2.1283"], "static_permittivity_in_r2SCAN_xx_yy_zz": [17.6, 17.6, 17.6], "supercells": {"small": {"atoms": 64, "nearest_image_Å": 11.3}, "main": {"atoms": 216, "nearest_image_Å": 17.0, "matrix": [[3, 6, 3], [3, 0, 3], [3, 0, -3]], "k_point": [0.23, -0.23, -0.25]}, "large": {"atoms": 440, "nearest_image_Å": 23.7}}}, "run_times": ["search of many r²SCAN relaxations, four at a time, in the small cell, 8 runs (64 atoms): 490 to 1,952 s each on 16 vCPUs (AMD EPYC).", "r²SCAN relaxation, in the main cell: 79 s on 32 vCPUs (AMD EPYC).", "r²SCAN relaxation, in the main cell, 8 runs: 6 to 11 s each on one H100.", "HSE06 band edges, in the primitive cell (2 atoms): 10 s on 32 vCPUs (AMD EPYC).", "r²SCAN band edges, in the primitive cell, 2 runs (2 atoms): 6 to 20 s each on 32 vCPUs (AMD EPYC).", "HSE06 relaxation, in the main cell, 2 runs: 16 to 18 s each on one H100.", "r²SCAN single point, in the main cell on 2×2×2 k-points: 239 s on 32 vCPUs (AMD EPYC).", "r²SCAN single point, in the main cell on 2×2×2 k-points, 5 runs: 10 to 11 s each on one H100.", "r²SCAN single point, in the main cell: 5 s on one H100.", "r²SCAN relaxation, in the large cell, 2 runs: 14 to 21 s each on one H100."]}